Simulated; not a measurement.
{"formula": "Ag3Se2", "space_group": "C2/m", "property": "band gap", "method": {"name": "HSE06, without phonons or spin–orbit coupling", "program": "dft", "known_error": "In our tests HSE06 closed several narrow gaps, of up to 0.3 eV, and an optical one of 0.75 eV. A zero can also be false where the real crystal has a lower symmetry."}, "notes": ["The calculation keeps the crystal's symmetry, so it could miss a gap that needs orbitals or charges to order, or atoms to pair."], "structure": {"cell": {"a": 13.874, "b": 4.065, "c": 9.481, "beta": 130.38}, "sites": [["Ag", "2a", 0, 0, 0], ["Ag", "2d", 0, 0.5, 0.5], ["Ag", "4i", 0.1101, 0, 0.8013], ["Ag", "4i", 0.1833, 0, 0.5544], ["Se", "4i", 0.2472, 0, 0.1848], ["Se", "4i", 0.438, 0, 0.7214]], "relaxed_in": "r²SCAN", "starting_structure": "a calculated one from the Alexandria database"}, "values": {"band_gap_eV": 0.0}, "ground_state": {"method": "r²SCAN", "program": "dft", "energy_above_hull_meV_per_atom": 54, "band_gap_eV": 0.0, "magnetic_order": "none"}, "run_times": {"this_property": ["HSE06 single point with band energies (10 atoms, 81 k-points, bands at 13 k-points): 47 s on 16 vCPUs (Intel Xeon).", "HSE06 single point (10 atoms, 81 k-points): 39 s on 16 vCPUs (Intel Xeon).", "Together these used 23 vCPU-minutes."]}}